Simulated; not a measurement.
{"material": "amorphous As₃₇Ga₂₃S₄₀", "family": "infrared chalcogenide glasses", "design": {"base": "S", "second": "As", "second_percent": 37, "third": "Ga", "third_percent": 23, "fourth": null, "fourth_percent": 0}, "nominal_atomic_percent": {"As": 37.0, "Ga": 23.0, "S": 40.0}, "method": "A learned potential (a NEP) cooled 6 melts of about 100 atoms (starting temperature 1200 K) at 0.7 K/ps, under 0.3 GPa, and another, PET-MAD, annealed them. r²SCAN+rVV10 then relaxed each glass's atoms and volume at 0 K. The melts were cooled under a load, which was chosen to bring six trial glasses near their measured densities. So fast a quench leaves more disorder than a real glass has, and the composition may really crystallise or unmix. VASP then calculated the cells in r²SCAN+rVV10 at one k-point, without spin. A cell counts as relaxed if no force is over 0.15 eV/Å. A learned potential proposes how the ions follow a strain or a field, and directions in which it slides are pinned. That can leave one cell's modulus a fifth too high. The moduli are Voigt's averages, an upper bound. Neighbours are counted within 0.4 Å of the sum of their covalent radii but not across four-membered rings, and their means are over the atoms. The mean bond length averages each kind of bond's median. The formation energy is from the elements' crystals and molecules, whose runs had their own cutoff and k-meshes, with no correction. The electrons' responses are plain r²SCAN's. The spectrum is of independent electrons on a finer mesh, with the empty bands raised by HSE06's shift. Tauc's line is fitted where α is 100,000 to 400,000 per cm. The index is at 1550 nm, from that spectrum alone. The index leaves out the defects' absorption, below the Tauc gap or under 0.25 eV in r²SCAN. A nearly gapless cell's index can be a fifth from the others'.", "check_against_measurements": {"summary": "Against measurements on chalcogenide films and glasses, this method's mean error, and its root-mean-square error in a change, were: density 3% low and 4% (32 cases, and 1 with no value); Young's modulus 14% low and 20% (32 cases); index 7% high and 11% (18 cases); dielectric constant κ 4% high and 24% (8 cases, and 2 with no value); Tauc gap 22% low and 29% (27 cases). Over amorphous materials of all sorts, they were 1% high and 2% for 50 bond lengths, and 1% high and 13% for 53 coordination numbers. Between like materials the Tauc gap did no better than predicting no change. There were too few cases to judge dielectric constant κ. No formation energy or thermal conductivity was compared.", "properties": {"density": {"bar": "met", "least_change_taken_as_resolved": "10%"}, "Young's modulus": {"bar": "missed, with an error in a change of 20%, against a bar of 13% and 44% for predicting no change", "least_change_taken_as_resolved": "22%"}, "refractive index": {"bar": "missed, with an error in a change of 11%, against a bar of 3.5% and 22% for predicting no change", "least_change_taken_as_resolved": "13%"}, "mean bond length": {"bar": "missed, with an error in a change of 2.7% among films, against a bar of 2% and 22% for predicting no change", "least_change_taken_as_resolved": "4%"}, "mean coordination number": {"bar": "missed, with an error in a change of 13% (15% among films), against a bar of 10% and 69% for predicting no change", "least_change_taken_as_resolved": "17%"}}, "failed": {"Tauc gap, between like materials": "an error in a change of 29%, against a bar of 9% and 24% for predicting no change"}}, "remarks": ["Tauc's line is fitted to the cells' mean r²SCAN spectrum of independent electrons, raised by that much, where α is 100,000 to 400,000 cm⁻¹."], "density_g_per_cm3": {"mean": 3.854, "standard_error": 0.03, "cells": 6}, "youngs_modulus_gpa": {"mean": 34.021, "standard_error": 1.382, "cells": 6}, "refractive_index": {"mean": 2.844, "standard_error": 0.042, "cells": 4}, "tauc_gap_ev": {"mean": 1.441, "standard_error": 0.121, "cells": 4}, "mean_coordination": {"mean": 3.043, "standard_error": 0.006, "cells": 6}, "mean_bond_length_angstrom": {"mean": 2.366, "standard_error": 0.001, "cells": 6}, "formation_energy_ev_per_atom": {"mean": -0.322, "standard_error": 0.002, "cells": 6}, "reuss_lower_bound_on_youngs_modulus_gpa": 31.99, "neighbours": {"As": {"As": {"number": 2.306, "median_distance_angstrom": 2.487}, "Ga": {"number": 0.302, "median_distance_angstrom": 2.475}, "S": {"number": 0.477, "median_distance_angstrom": 2.277}}, "Ga": {"As": {"number": 0.486, "median_distance_angstrom": 2.475}, "S": {"number": 3.507, "median_distance_angstrom": 2.305}}, "S": {"As": {"number": 0.442, "median_distance_angstrom": 2.277}, "Ga": {"number": 2.017, "median_distance_angstrom": 2.305}}}, "spectrum": {"note": "Near and below the gap it includes the defect states that so fast a quench leaves.", "photon_energy_ev": [0.4, 0.9, 1.4, 1.9, 2.4, 2.9, 3.4, 3.9, 4.4], "epsilon_2": [0.0, 2.95, 2.718, 2.134, 3.007, 4.583, 6.152, 7.755, 8.837]}, "notes_on_the_results": {"remarks": ["Cell 1 gave no response to a field. Its ε∞ was very uneven or far too large, as a level in the gap can make it, and is left out.", "Cell 2 gave no response to a field. The electrons didn't reach self-consistency.", "Cell 3 gave no response to a field. Its gap in r²SCAN is under 0.25 eV, which is too narrow for a finite field.", "HSE06's highest filled and lowest empty levels at Γ, which may be a defect's, lie 0.89, 0.55, 0.20, 1.00 eV apart in the cells. It puts the six levels on each side of the gap 0.44 eV further apart, on average, than r²SCAN does.", "The cells' own indices are 2.940, 2.881, 2.760, 2.790, and those cells' mean density is 3.870 g/cm³."]}, "run_times": ["melt and quench on a learned NEP in LAMMPS, and an anneal on PET-MAD-S 1.6, 6 runs (100 atoms): 789 to 1,328 s each on 4 vCPUs (AMD EPYC, Intel Xeon).", "r²SCAN+rVV10 relaxation in VASP, 6 runs (100 atoms): 342 to 1,153 s each on 16 vCPUs (AMD EPYC, Intel Xeon).", "r²SCAN response to a field in VASP, 2 runs (100 atoms): 1,699 to 6,613 s each on 16 vCPUs (AMD EPYC).", "r²SCAN+rVV10 force constants in VASP, 2 runs (100 atoms): 576 to 655 s each on 16 vCPUs (AMD EPYC).", "r²SCAN+rVV10 elastic constants in VASP, 6 runs (100 atoms): 638 to 1,183 s each on 16 vCPUs (AMD EPYC, Intel Xeon).", "HSE06 levels in VASP, 4 runs (100 atoms): 125 to 176 s each on 16 vCPUs (AMD EPYC, Intel Xeon).", "r²SCAN optical spectrum in VASP, 4 runs (100 atoms): 381 to 569 s each on 16 vCPUs (AMD EPYC).", "r²SCAN response to a field in VASP, with no result, 2 runs: 101 to 4,638 s each on 16 vCPUs (AMD EPYC, Intel Xeon)."]}